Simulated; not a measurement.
{"formula": "YMg3Pt2", "space_group": "C2/m", "property": "optical response and colour of a metal", "method": {"name": "r²SCAN", "program": "dft", "known_error": "In our tests on 21 metals, its reflectance near 633 nm missed the measured one by 4 percentage points in the median, but by 19 to 28 in copper, TiN and AuAl₂, and in an earlier test by 38 in VN."}, "notes": ["The spectrum is that of independent particles, without local fields or spin–orbit coupling. The free electrons' damping isn't calculated, but taken as 0.1 eV. The transitions between bands are smeared by 0.1 eV, and their lifetimes, which would smooth peaks and dips, are left out.", "A reflectance is a flat surface's at normal incidence, and the colour is that of its mirror reflection in daylight. They and ε are means over polarisations. The film is free-standing and has that mean ε, and the sunlight is AM1.5G. The sphere is far smaller than the wavelength, and a value for a range is a mean over photon energy.", "The lowest plasmon is taken as the first energy at which ε₁ rises through zero with an ε₂ under 2, or under 5 if that zero is sharp. The strongest peak of energy loss can lie far higher. Over 8 eV ε₁ often grazes zero, so the plasmon can be many eV wide, and another zero could have counted. Its energy hasn't been tested against measurement."], "caution": "The crystal's structure or ground state is in some doubt; see the notes after the results.", "structure": {"cell": {"a": 16.174, "b": 4.006, "c": 8.902, "beta": 121.09}, "sites": [["Y", "4i", 0.1288, 0, 0.1504], ["Mg", "4i", 0.0269, 0, 0.6831], ["Mg", "4i", 0.3226, 0, 0.1076], ["Mg", "4i", 0.349, 0, 0.5098], ["Pt", "4i", 0.2132, 0, 0.7318], ["Pt", "4i", 0.4987, 0, 0.1526]], "relaxed_in": "r²SCAN", "starting_structure": "a calculated one from the Alexandria database"}, "values": {"unscreened_plasma_energy_of_free_electrons_eV": 4.03, "least_unscreened_plasma_energy_over_polarisations_eV": 3.06, "polarisation_of_plasmon_and_onset": "in the direction in which the crystal conducts best", "lowest_plasmon_eV": 11.39, "interband_onset_eV": null, "reflectance_percent": {"450 nm": 50, "550 nm": 63, "633 nm": 63, "650 nm": 64}, "permittivity_at_633_nm": {"ε1": -8.6, "ε2": 14}, "interband_ε2": {"0.5 eV": 77, "0.75 eV": 62, "1 eV": 47, "1.25 eV": 29, "1.5 eV": 21, "2 eV": 14, "3 eV": 8.6, "5 eV": 4.7}, "plasmonic_quality_−ε1/ε2_at_633_nm": 0.62, "colour_CIELAB": {"L*": 83, "a*": -3, "b*": 10, "C*": 10}, "sunlight_absorbed_by_an_opaque_piece_percent": 33, "daylight_through_a_10_nm_film_percent": 33, "width_of_hyperbolic_range_eV": 0.0, "absorption_of_a_small_sphere_in_water_um2_per_um3": {"400 to 700 nm": 25, "700 to 1350 nm": 4.4}, "mean_interband_ε2_from_800_to_2500_nm": 45}, "ground_state": {"method": "r²SCAN", "program": "dft", "energy_above_hull_meV_per_atom": 74, "magnetic_order": "none"}, "notes_on_the_results": {"notes": ["The free electrons' plasma energy is 4.03 eV (4.7 along b, 4.2 at 13° from c and 3.1 at 19° from a). The plasmon is given for light polarised in the direction in which the crystal conducts best. With the transitions between bands, the lowest plasmon lies at 11.39 eV, where that polarisation's ε₁ rises through zero and ε₂, with the free electrons' part, is 1.3.", "For light polarised in the direction in which the crystal conducts best, the ε₂ of the transitions between bands is already over 1 at 0.3 eV, the lowest energy that is looked at, so no onset is given. A clear window, in which it stays under 1 just above the plasmon, is looked for only where the plasmon lies under 5 eV.", "At 633 nm, depending on the polarisation, the reflectance runs from 61 to 66%, a contrast of 5 points.", "The absorption of a small sphere of it in water has no strong, clear peak between 0.5 and 5 eV, but rises to 106 μm² per μm³ by 5 eV. The sphere's plasmon needs ε₁ near −3.5 and a small ε₂.", "From 0.61 eV to 0.77 eV, ε₁ is negative for one polarisation and positive for another. But to count as hyperbolic it has to be larger in size than ε₂ in both, and no such range is 0.05 eV wide. Within that stretch it comes nearest at 0.68 eV, where ε is −39 + 49i along b and 4.5 + 75i at 18° from a.", "The remaining notes are on the crystal's structure and ground state.", "Another structure of this formula, one built by analogy with a form of Tm₃YPt₂, in space group Pmc2_1, lies 72 meV per atom below the crystal."]}, "run_times": {"this_property": ["r²SCAN single point with independent-particle optics (12 atoms, 288 k-points, 181 bands, k·p interpolation between the k-points): 1.8 min on 16 vCPUs (Intel Xeon)."]}}